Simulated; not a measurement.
{"formula": "TaPdAl2", "space_group": "P4/mmm", "property": "plasma frequency and Fermi velocity", "method": {"name": "r²SCAN", "program": "The DFT code and BoltzTraP2 26.3.1", "known_error": "In our tests on 28 metals, its plasma frequencies missed the measured ones by 13% in the median and were mostly too high, most of all in the magnets Fe and FeSn, at 1.7 and 2.6 times the measured."}, "notes": ["BoltzTraP2 interpolated the bands from 315 irreducible k-points. The sums over the Fermi surface are at 300 K, without spin–orbit coupling. The plasma frequency is Drude's, unscreened. All electrons are taken to have one mean free path λ, which isn't calculated. Correlations that make electrons heavier are left out."], "values": {"plasma_frequency_eV": 4.59, "rms_fermi_velocity_1e5_m_per_s": 5.77, "resistivity_times_mean_free_path_1e-16_ohm_m2": 14.4, "lowest_plasma_frequency_eV": 4.34, "highest_plasma_frequency_eV": 4.71, "resistivity_times_mean_free_path_along_best_axis_1e-16_ohm_m2": 13.7, "resistivity_times_mean_free_path_along_worst_axis_1e-16_ohm_m2": 15.8}, "structure": {"cell": {"a": 2.883, "c": 7.381}, "sites": [["Ta", "1a", 0, 0, 0], ["Pd", "1b", 0, 0, 0.5], ["Al", "2h", 0.5, 0.5, 0.274]], "relaxed_in": "r²SCAN", "starting_structure": "a calculated one from the Alexandria database"}, "ground_state": {"method": "r²SCAN", "program": "dft", "energy_above_hull_meV_per_atom": 66, "magnetic_order": "none"}, "notes_on_the_results": {"notes": ["The plasma frequency is 4.71 eV in the ab plane and 4.34 along c, with a root mean square of 4.59. On their own k-mesh, these sums have 0.37 states per eV and atom at the Fermi level.", "The resistivity times λ is 13.7 × 10⁻¹⁶ Ω m² in the ab plane and 15.8 along c, with a harmonic mean of 14.4."]}, "run_times": {"this_property": ["r²SCAN single point with band energies, 3 runs (4 atoms, 726 k-points): from 4 s (bands at 315 k-points) to 7 s (bands at 320 k-points) on 4 vCPUs (AMD EPYC), summing to 16 s.", "BoltzTraP2, band interpolation and Boltzmann transport, 2 runs (4 atoms, 3 bands): 5 s (315 irreducible k-points) and 6 s (126 irreducible k-points) on 4 vCPUs (AMD EPYC).", "Together these used 1.8 vCPU-minutes."]}}